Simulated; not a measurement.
{"formula": "Cs2Sr3Br8", "space_group": "C2/m", "property": "refractive index and optical absorption", "method": {"name": "r²SCAN+rVV10 by independent particles, moved to HSE06's gap, without excitons, local fields, phonons or spin–orbit coupling", "program": "dft", "known_error": "In our tests on 54 crystals with direct gaps over 1.2 eV, it missed the refractive index measured below the gap by 3% on average, while Abbe numbers were about a quarter too high, and absorption near the edge was often only half the measured."}, "notes": ["The onsets rest on HSE06's gap, which is too narrow in such halides, and leave out excitons, which lower a real edge and so take back part of that error. In our tests on five, that gap lay from 1.5 eV under the measured edge of absorption to 0.3 above it.", "The remaining notes are on the crystal's structure and ground state.", "The gap of a halide in r²SCAN+rVV10 is typically 25 to 35% too narrow, by our tests."], "caution": "Some of these results are doubtful; see the notes after them.", "structure": {"cell": {"a": 17.058, "b": 9.123, "c": 7.814, "beta": 108.85}, "sites": [["Cs", "4i", 0.2694, 0, 0.8333], ["Sr", "2a", 0, 0, 0], ["Sr", "4h", 0, 0.2588, 0.5], ["Br", "4i", 0.0994, 0, 0.4056], ["Br", "4i", 0.3847, 0, 0.5284], ["Br", "8j", 0.1041, 0.2265, 0.8937]], "relaxed_in": "r²SCAN+rVV10", "starting_structure": "a calculated one from the Alexandria database"}, "values": {"refractive_index_at_long_wavelengths": 1.62, "electronic_permittivity": 2.64, "refractive_index_at_589_nm": 1.65, "birefringence_at_long_wavelengths": 0.005, "birefringence_at_589_nm": 0.006, "abbe_number": 37, "onset_of_direct_absorption_at_1_per_μm_eV": 5.83, "onset_above_band_gap_eV": 0.16, "onset_of_direct_absorption_at_10_per_μm_eV": 6.55, "direct_absorption_at_589_nm_per_μm": 0, "efficiency_of_an_ideal_solar_cell_0.5_μm_thick_by_direct_absorption_percent": 0.0}, "ground_state": {"method": "r²SCAN+rVV10", "program": "dft", "energy_above_hull_meV_per_atom": 70, "magnetic_order": "none"}, "notes_on_the_results": {"notes": ["Every transition is moved up by 0.65 eV, which makes the least direct gap 5.79 eV, as in HSE06. The band gap in HSE06 is 5.68 eV, and without phonons nothing is absorbed between the two.", "The transition across r²SCAN+rVV10's least direct gap, at Γ, is allowed: its Kane energy 2|p|²/m is 3.08 eV, as a mean over polarisations. That is summed over the 3 transitions within about 0.03 eV of the lowest. Another strong transition lies only 0.06 eV higher, and isn't counted.", "The polarisations' onsets lie close together: their spread, from where one reaches 1 per μm to where all do, is 0.06 eV.", "Up to 13 eV, the mean ε₂, smoothed by 0.1 eV, has peaks of 4.0 at 8.1 eV and 3.6 at 9.7 eV.", "Spin–orbit coupling, which is left out, narrows the band gap by 0.07 eV, and may move the onsets by as much."]}, "run_times": {"this_property": ["HSE06 single point with band energies (13 atoms, 8 k-points, bands at 3 k-points): 18 s on 16 vCPUs (AMD EPYC).", "r²SCAN+rVV10 single point with independent-particle optics (13 atoms, 32 k-points, 162 bands, k·p interpolation between the k-points): 2.6 min on 4 vCPUs (Intel Xeon).", "r²SCAN+rVV10 single point with independent-particle optics (13 atoms, 32 k-points, 1 k-point for the optics, 64 empty bands): 68 s on 4 vCPUs (Intel Xeon).", "Together these used 20 vCPU-minutes."]}}